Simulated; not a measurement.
{"formula": "La6Ag2CN", "space_group": "P2_1/c", "property": "plasma frequency and Fermi velocity", "method": {"name": "r²SCAN", "program": "The DFT code and BoltzTraP2 26.3.1", "known_error": "In our tests on 28 metals, its plasma frequencies missed the measured ones by 13% in the median and were mostly too high, most of all in the magnets Fe and FeSn, at 1.7 and 2.6 times the measured."}, "notes": ["BoltzTraP2 interpolated the bands from 2124 irreducible k-points. The sums over the Fermi surface are at 300 K, without spin–orbit coupling. The plasma frequency is Drude's, unscreened. All electrons are taken to have one mean free path λ, which isn't calculated. Correlations that make electrons heavier are left out."], "structure": {"cell": {"a": 7.14, "b": 7.34, "c": 12.448, "beta": 124.81}, "sites": [["La", "4e", 0.1584, 0.0204, 0.2496], ["La", "4e", 0.256, 0.7172, 0.0458], ["La", "4e", 0.3363, 0.2205, 0.0454], ["Ag", "4e", 0.2709, 0.0445, 0.7517], ["C", "2a", 0, 0, 0], ["N", "2d", 0.5, 0, 0.5]], "relaxed_in": "r²SCAN", "starting_structure": "a calculated one from the Alexandria database"}, "values": {"plasma_frequency_eV": 2.53, "rms_fermi_velocity_1e5_m_per_s": 2.77, "resistivity_times_mean_free_path_1e-16_ohm_m2": 22.7, "lowest_plasma_frequency_eV": 2.16, "highest_plasma_frequency_eV": 2.91, "resistivity_times_mean_free_path_along_best_axis_1e-16_ohm_m2": 18.3, "resistivity_times_mean_free_path_along_worst_axis_1e-16_ohm_m2": 28.1}, "ground_state": {"method": "r²SCAN", "program": "dft", "energy_above_hull_meV_per_atom": 19, "magnetic_order": "none"}, "notes_on_the_results": {"notes": ["The plasma frequency is 2.91 eV along b, 2.46 along a and 2.16 normal to the ab plane, with a root mean square of 2.53. On their own k-mesh, these sums have 0.86 states per eV and atom at the Fermi level.", "The resistivity times λ is 18.3 × 10⁻¹⁶ Ω m² along b, 23.9 along a and 28.1 normal to the ab plane, with a harmonic mean of 22.7."]}, "run_times": {"this_property": ["r²SCAN single point with band energies, 11 runs (20 atoms, 96 k-points): from 35 s (bands at 116 k-points) to 2.5 min (bands at 708 k-points) on 16 vCPUs, summing to 16 min.", "BoltzTraP2, band interpolation and Boltzmann transport, 5 runs (20 atoms, 13 bands): from 3 s (48 irreducible k-points) to 29 s (2,124 irreducible k-points) on 4 vCPUs (AMD EPYC), summing to 47 s.", "Together these used 4.3 vCPU-hours."]}}